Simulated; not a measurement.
{"formula": "Li2CuSb", "space_group": "F-43m", "property": "elastic stiffness", "method": {"name": "r²SCAN, from the stresses under strains of about 1% with the atoms relaxed, at 0 K", "program": "dft", "known_error": "In our tests of r²SCAN on semiconductors and insulators without moments, the bulk modulus was typically 6% from the measured one (167 crystals), and the shear modulus 4%, mostly too high (57)."}, "notes": ["The constants are the independent ones, in Voigt's notation.", "The first three moduli are a polycrystal's, as Hill's means of Reuss's and Voigt's bounds, and they give the sound speeds and the Debye temperature. The hydrostatic bulk modulus is a single crystal's, in the limit of zero pressure. The minimum conductivity is Cahill's estimate of what vibrations alone would carry in the same solid fully disordered, at high temperature, and isn't the crystal's.", "An elastically stable crystal can still have unstable vibrations.", "The values leave out spin–orbit coupling.", "The remaining notes are on the crystal's structure and ground state.", "A real form can lie above another if it is made at high pressure or temperature. DFT can also misrank two forms, as r²SCAN puts rutile above anatase, and hcp Co above bcc.", "With spin–orbit coupling a gap in r²SCAN is usually too narrow, so it needn't be nearer the real one than the gap without."], "caution": "Some of these results are doubtful; see the notes after them.", "values": {"bulk_modulus_GPa": 57.3, "shear_modulus_GPa": 39.4, "young_modulus_GPa": 96.2, "poisson_ratio": 0.22, "elastically_stable": true, "elastic_constants_GPa": {"C11": 81.9, "C12": 45.0, "C44": 65.2}, "density_g_per_cm3": 5.3, "hydrostatic_bulk_modulus_GPa": 57.3, "bulk_modulus_bounds_GPa": [57.3, 57.3], "shear_modulus_bounds_GPa": [32.4, 46.5], "universal_anisotropy_index": 2.2, "bulk_over_shear_modulus": 1.45, "young_moduli_along_x_y_z_GPa": [50.0, 50.0, 50.0], "linear_compressibilities_along_x_y_z_per_TPa": [5.82, 5.82, 5.82], "longitudinal_sound_speed_km_per_s": 4.55, "transverse_sound_speed_km_per_s": 2.73, "mean_sound_speed_km_per_s": 3.02, "debye_temperature_K": 360, "minimum_lattice_thermal_conductivity_W_per_m_K": 0.89}, "structure": {"cell": {"a": 6.298}, "sites": [["Li", "4a", 0, 0, 0], ["Li", "4c", 0.25, 0.25, 0.25], ["Cu", "4b", 0.5, 0.5, 0.5], ["Sb", "4d", 0.75, 0.75, 0.75]], "relaxed_in": "r²SCAN", "starting_structure": "a calculated one from the Materials Project"}, "ground_state": {"method": "r²SCAN", "program": "dft", "energy_above_hull_meV_per_atom": 33, "magnetic_order": "none"}, "notes_on_the_results": {"notes": ["The crystal is so anisotropic that its polycrystal's shear modulus, and what follows from that, is only a rough guide.", "The remaining notes are on the crystal's structure and ground state.", "Another structure of this formula, one built by analogy with a form of Li₂CuAs, in space group P6_3/mmc, lies 7 meV per atom below the crystal.", "Without spin–orbit coupling, a narrow gap in r²SCAN of a compound of Sb, Te, Hg or Tl can be too wide as well as too narrow."]}, "run_times": {"this_property": ["r²SCAN relaxation in a fixed cell for the elastic constants, 2 runs (4 atoms, 9×9×9 k-mesh, 3 steps): 18 s each on 4 vCPUs (AMD EPYC)."]}}